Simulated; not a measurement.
{"formula": "MgCo4Ga11", "space_group": "P2/m", "property": "optical response and colour of a metal", "method": {"name": "r²SCAN", "program": "dft", "known_error": "In our tests on 21 metals, its reflectance near 633 nm missed the measured one by 4 percentage points in the median, but by 19 to 28 in copper, TiN and AuAl₂, and in an earlier test by 38 in VN."}, "notes": ["The spectrum is that of independent particles, without local fields or spin–orbit coupling. The free electrons' damping isn't calculated, but taken as 0.1 eV. The transitions between bands are smeared by 0.1 eV, and their lifetimes, which would smooth peaks and dips, are left out.", "A reflectance is a flat surface's at normal incidence, and the colour is that of its mirror reflection in daylight. They and ε are means over polarisations. The film is free-standing and has that mean ε, and the sunlight is AM1.5G. The sphere is far smaller than the wavelength, and a value for a range is a mean over photon energy.", "The lowest plasmon is taken as the first energy at which ε₁ rises through zero with an ε₂ under 2, or under 5 if that zero is sharp. The strongest peak of energy loss can lie far higher. Over 8 eV ε₁ often grazes zero, so the plasmon can be many eV wide, and another zero could have counted. Its energy hasn't been tested against measurement.", "The remaining notes are on the crystal's structure and ground state.", "r²SCAN puts the magnetic metals Cr, Fe and Co too low in energy beside many of their compounds, so one that has been made can seem unstable, most of all where that element is among its competing phases."], "values": {"unscreened_plasma_energy_of_free_electrons_eV": 2.3, "least_unscreened_plasma_energy_over_polarisations_eV": 1.46, "polarisation_of_plasmon_and_onset": "in the direction in which the crystal conducts best", "lowest_plasmon_eV": 14.6, "interband_onset_eV": null, "reflectance_percent": {"450 nm": 50, "550 nm": 49, "633 nm": 48, "650 nm": 48}, "permittivity_at_633_nm": {"ε1": 14, "ε2": 20}, "interband_ε2": {"0.5 eV": 17, "0.75 eV": 19, "1 eV": 21, "1.25 eV": 20, "1.5 eV": 17, "2 eV": 20, "3 eV": 23, "5 eV": 11}, "colour_CIELAB": {"L*": 75, "a*": 0, "b*": -1, "C*": 1}, "sunlight_absorbed_by_an_opaque_piece_percent": 50, "daylight_through_a_10_nm_film_percent": 20, "width_of_hyperbolic_range_eV": 0.0, "absorption_of_a_small_sphere_in_water_um2_per_um3": {"400 to 700 nm": 7.7, "700 to 1350 nm": 3.7}, "mean_interband_ε2_from_800_to_2500_nm": 19}, "structure": {"cell": {"a": 6.199, "b": 6.222, "c": 6.393, "beta": 91.45}, "sites": [["Mg", "1a", 0, 0, 0], ["Co", "2m", 0.1614, 0, 0.6429], ["Co", "2n", 0.3451, 0.5, 0.1555], ["Ga", "1b", 0, 0.5, 0], ["Ga", "1g", 0.5, 0, 0.5], ["Ga", "1h", 0.5, 0.5, 0.5], ["Ga", "4o", 0.1453, 0.244, 0.3469], ["Ga", "4o", 0.3484, 0.2559, 0.8464]], "relaxed_in": "r²SCAN", "starting_structure": "a guess, made by putting other elements into another crystal's structure, and relaxing or resizing it with learned potentials"}, "ground_state": {"method": "r²SCAN", "program": "dft", "energy_above_hull_meV_per_atom": 8, "magnetic_order": "none"}, "notes_on_the_results": {"notes": ["The free electrons' plasma energy is 2.30 eV (3.2 along b, 1.9 nearly perpendicular to the bc plane and 1.5 at 5° from c). The plasmon is given for light polarised in the direction in which the crystal conducts best. That polarisation's ε₁ first rises through zero at 0.56 eV, but with an ε₂ of 22 that is too damped to count as a plasmon. The lowest zero that is sharp, or has little loss, is the plasmon at 14.60 eV.", "Up to 8 eV, the mean ε₂ of the transitions between bands has local peaks of 22 at 1.0 eV and 28 at 3.6 eV. For light polarised in the direction in which the crystal conducts best, the ε₂ of the transitions between bands is already over 1 at 0.3 eV, the lowest energy that is looked at, so no onset is given. A clear window, in which it stays under 1 just above the plasmon, is looked for only where the plasmon lies under 5 eV.", "At 633 nm, by axis, ε is 12 + 12i along b, 14 + 23i nearly perpendicular to the ab plane and 18 + 24i at 8° from a. Depending on the polarisation, the reflectance runs from 41 to 52%, a contrast of 12 points by the unrounded values.", "The absorption of a small sphere of it in water has no strong, clear peak between 0.5 and 5 eV, but rises to 42 μm² per μm³ by 5 eV. The sphere's plasmon needs ε₁ near −3.5 and a small ε₂.", "From 0.3 eV, the lowest energy that is looked at, to 0.55 eV, ε₁ is negative for one polarisation and positive for another, and that is the widest of several such stretches. But to count as hyperbolic it has to be larger in size than ε₂ in both, and no such range is 0.05 eV wide. Within that stretch it comes nearest at 0.42 eV, where ε is −29 + 30i along b and 20 + 20i at 16° from c."]}, "run_times": {"this_property": ["r²SCAN single point with independent-particle optics (16 atoms, 250 k-points, 208 bands, k·p interpolation between the k-points): 62 s on 16 vCPUs (AMD EPYC)."]}}